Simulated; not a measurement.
{"formula": "Na2Cu(NO3)4", "space_group": "P2_1/c", "property": "refractive index and optical absorption", "method": {"name": "r²SCAN by independent particles, moved to HSE06's gap, without excitons, local fields, phonons or spin–orbit coupling", "program": "dft", "known_error": "We have no test on magnets, and in our tests on 54 other crystals with direct gaps over 1.2 eV, it missed the refractive index measured below the gap by 3% on average."}, "notes": ["The onsets share the error of HSE06's gap. In our tests on nine magnetic oxides of copper, HSE06's gap was always wider than the measured one, by 1.4 eV on average.", "Coordinates of k are in the reciprocal axes of the conventional cell.", "The remaining notes are on the crystal's structure and ground state.", "r²SCAN can choose the wrong magnetic order, or give one to a crystal that really has none."], "caution": "Some of these results are doubtful; see the notes after them.", "structure": {"cell": {"a": 6.989, "b": 7.705, "c": 8.946, "beta": 91.17}, "sites": [["Na", "4e", 0.2784, 0.0638, 0.3855], ["Cu", "2a", 0, 0, 0], ["N", "4e", 0.1428, 0.1019, 0.7276], ["N", "4e", 0.3043, 0.7118, 0.5608], ["O", "4e", 0.0466, 0.5251, 0.1886], ["O", "4e", 0.1494, 0.1453, 0.8675], ["O", "4e", 0.1678, 0.6992, 0.4626], ["O", "4e", 0.2348, 0.1916, 0.6411], ["O", "4e", 0.3252, 0.5971, 0.6554], ["O", "4e", 0.4083, 0.6588, 0.0535]], "relaxed_in": "r²SCAN", "starting_structure": "a calculated one from the Materials Project"}, "values": {"refractive_index_at_long_wavelengths": 1.59, "electronic_permittivity": 2.53, "refractive_index_at_589_nm": 1.61, "refractive_index_at_589_nm_by_polarisation": {"along a": 1.57, "along c": 1.63, "along b": 1.64}, "birefringence_at_long_wavelengths": 0.071, "birefringence_at_589_nm": 0.075, "abbe_number": 36, "onset_of_direct_absorption_at_1_per_μm_eV": 4.88, "onset_above_band_gap_eV": 0.85, "onset_of_direct_absorption_at_10_per_μm_eV": 4.92, "direct_absorption_at_589_nm_per_μm": 0, "efficiency_of_an_ideal_solar_cell_0.5_μm_thick_by_direct_absorption_percent": 0.0}, "ground_state": {"method": "r²SCAN", "program": "dft", "energy_above_hull_meV_per_atom": 0, "magnetic_order": "ferromagnetic", "kind_of_order_is_decided_in_this_method": false}, "notes_on_the_results": {"notes": ["Every transition is moved up by 2.37 eV, which makes the least direct gap 4.49 eV, as in HSE06. The band gap in HSE06 is 4.02 eV, and without a phonon or the flip of a spin nothing is absorbed between the two.", "The transition across r²SCAN's least direct gap, at the zone-boundary point k = (0.5, 0, 0), is forbidden or nearly so: its Kane energy 2|p|²/m is under 0.01 eV. The first transition at that point whose mean Kane energy is 1 eV or more lies 2.91 eV higher.", "Direct absorption that is under 1 per μm, but can still matter in a thick piece, begins at the least direct gap of 4.49 eV.", "The polarisations' onsets lie close together: their spread, from where one reaches 1 per μm to where all do, is 0.03 eV.", "Up to 11 eV, the mean ε₂, smoothed, has peaks of 2.3 at 5.0 eV, 0.30 at 6.2 eV, 6.6 at 8.2 eV and 0.52 at 9.5 eV.", "The shift exceeds the gap that it corrects, so the strength of the absorption near the edge is uncertain. Where that absorption is strong, the index is uncertain too, even at long wavelengths. In a magnet one shift for all transitions is crude, and those within an ion's own shell, which colour many such crystals, are missing.", "The remaining notes are on the crystal's structure and ground state.", "The magnetic order is undecided, since the lowest states are too close to rank with confidence.", "The gap depends on the order: in r²SCAN and on the same k-points, another state, with opposed spins and no net moment, has a gap that is 0.05 eV wider.", "Without a U, the gap in r²SCAN of a compound with moments on an open d shell can be several times too narrow."]}, "run_times": {"this_property": ["HSE06 single point with band energies (38 atoms, 3×3×3 k-mesh, bands at 8 k-points, spin-polarised): 1.9 min on 32 vCPUs (AMD EPYC).", "r²SCAN single point with independent-particle optics, 2 runs (38 atoms, 90 k-points, spin-polarised): 96 s (1 k-point for the optics, 53 empty bands) and 40 min (107 empty bands) on 16 vCPUs (AMD EPYC).", "Together these used 12 vCPU-hours."]}}